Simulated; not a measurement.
{"formula": "La4O4Te3", "space_group": "Amm2", "property": "band gap under pressure", "method": {"name": "r²SCAN, from cells of slightly less and more volume with the shape and atoms relaxed, at 0 K", "program": "dft", "known_error": "In our tests of r²SCAN on nine mostly stiff crystals without moments, the gap's dE/d ln V was on average 1.0 eV from the measured one and its dE/dP 7 meV per GPa, though a soft crystal's error per GPa can be many times that."}, "notes": ["The slopes leave out spin–orbit coupling, which can change them.", "The remaining notes are on the crystal's structure and ground state.", "The gap in r²SCAN is typically 20 to 30% too narrow, by our tests."], "caution": "Some of these results are doubtful; see the notes after them.", "structure": {"cell": {"a": 8.969, "b": 4.198, "c": 13.745}, "sites": [["La", "2a", 0, 0, 0], ["La", "2b", 0.5, 0, 0.0188], ["La", "4c", 0.2382, 0, 0.6682], ["O", "2a", 0, 0, 0.5766], ["O", "2b", 0.5, 0, 0.607], ["O", "4c", 0.2442, 0, 0.083], ["Te", "2a", 0, 0, 0.2975], ["Te", "4c", 0.3407, 0, 0.3543]], "relaxed_in": "r²SCAN", "starting_structure": "a calculated one from the Alexandria database"}, "values": {"gap_slope_with_pressure_meV_per_GPa": -5.1, "gap_slope_with_log_volume_eV": 0.36, "least_direct_gap_slope_with_log_volume_eV": null, "hydrostatic_bulk_modulus_GPa": 71.4}, "ground_state": {"method": "r²SCAN", "program": "dft", "energy_above_hull_meV_per_atom": 53, "band_gap_eV": 1.21, "band_gap_with_spin_orbit_eV": 1.22, "magnetic_order": "none"}, "notes_on_the_results": {"notes": ["With 2% less and more volume (steps of 0.02 in ln V), and the shape and atoms relaxed, the pressure changes by +1.49 and −1.37 GPa, which is a bulk modulus of 71.4 GPa. Each 1% of volume changes a by 0.29%, b by 0.21% and c by 0.50%.", "The r²SCAN gap changes by −7 meV when squeezed and by +8 meV when stretched, so dE/d ln V is 0.36 eV and dE/dP is −5.1 meV per GPa.", "The least direct gap changes by −16 meV when squeezed and by −14 meV when stretched. Those make no single slope. The squeezed side alone gives a dE/d ln V of 0.79 eV and the stretched side −0.68, and neither counts as a result.", "Its elastic constants didn't settle whether the structure is mechanically stable, and these results are for it with its symmetry kept.", "A slope of under 1 eV in the volume is within the method's error, so even its sign is unsure."]}, "run_times": {"this_property": ["r²SCAN relaxation in a fixed cell, 6 runs (11 atoms, 144 k-points): from 16 s (3 steps) to 24 s (5 steps) on 16 vCPUs (AMD EPYC), summing to 2.0 min.", "r²SCAN single point with band energies, 3 runs (11 atoms, bands at 31 k-points): from 23 s (40 k-points) to 27 s (48 k-points) on 4 vCPUs (AMD EPYC), summing to 74 s.", "Together these used 36 vCPU-minutes."]}}